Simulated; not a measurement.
{"formula": "Cu4ZnSi", "space_group": "Cmcm", "property": "electric field gradients and quadrupole couplings", "method": {"name": "r²SCAN", "program": "dft", "known_error": "In our tests on 74 crystals, 83 quadrupole couplings of various elements lay typically 10% from the measured ones, and within 25% four times in five, though small ones can be far off."}, "notes": ["The gradients are for atoms at rest. Vzz is the tensor's principal value of largest size. A coupling is the size of eQVzz/h, for the isotope's tabulated quadrupole moment Q (Stone, IAEA, INDC(NDS)-0833, 2021). A site's number counts its element's sites in the structure's order."], "caution": "Some of these results are doubtful; see the notes after them.", "values": {"sites": {"Cu1": {"Vzz_1e21_V_per_m2": -3.36, "asymmetry": 0.14, "Vzz_axis": "at 42° to its shortest bond (to Cu)", "isotope": "63Cu", "quadrupole_coupling_size_MHz": 17.9, "highest_NQR_line_MHz": 8.96}, "Cu2": {"Vzz_1e21_V_per_m2": -2.67, "asymmetry": 0.32, "Vzz_axis": "along a", "isotope": "63Cu", "quadrupole_coupling_size_MHz": 14.2, "highest_NQR_line_MHz": 7.22}, "Cu3": {"Vzz_1e21_V_per_m2": -3.17, "asymmetry": 0.06, "Vzz_axis": "at 23° to its shortest bond (to Cu)", "isotope": "63Cu", "quadrupole_coupling_size_MHz": 16.9, "highest_NQR_line_MHz": 8.43}, "Zn": {"Vzz_1e21_V_per_m2": -5.56, "asymmetry": 0.7, "isotope": "67Zn", "quadrupole_coupling_size_MHz": 16.4, "highest_NQR_line_MHz": 4.56}, "Si": {"Vzz_1e21_V_per_m2": 2.15, "asymmetry": 0.66}}}, "structure": {"cell": {"a": 3.614, "b": 17.184, "c": 4.929}, "sites": [["Cu", "4a", 0, 0, 0], ["Cu", "4c", 0, 0.4258, 0.25], ["Cu", "8f", 0, 0.1469, 0.0018], ["Zn", "4c", 0, 0.273, 0.25], ["Si", "4c", 0, 0.5789, 0.25]], "relaxed_in": "r²SCAN", "starting_structure": "a calculated one from the Alexandria database"}, "ground_state": {"method": "r²SCAN", "program": "dft", "energy_above_hull_meV_per_atom": 99, "magnetic_order": "none"}, "notes_on_the_results": {"notes": ["At Cu2, a coarser mesh of k-points changes the gradient by 7%.", "By Löwdin's projections, Cu1's d orbitals hold 9.74 electrons, and dxy + dx²−y² − (dxz + dyz)/2 − dz² is −0.05, with z along the axis of Vzz; Cu2's d orbitals hold 9.74 electrons, and dxy + dx²−y² − (dxz + dyz)/2 − dz² is −0.04, with z along the axis of Vzz; Cu3's d orbitals hold 9.77 electrons, and dxy + dx²−y² − (dxz + dyz)/2 − dz² is −0.01, with z along the axis of Vzz. These counts move charge from anions to cations, so they compare only between sites with like neighbours, and to about 0.03 electron. A positive imbalance makes Vzz more positive, but uneven p orbitals, which aren't counted, often outweigh it.", "At Zn and Si, a coarser mesh of k-points may change the gradient by up to a quarter, or by 0.04 × 10²¹ V/m² where it is small."]}, "run_times": {"this_property": ["r²SCAN single point with electric field gradients (12 atoms, 1,260 k-points): 29 s on 16 vCPUs (Intel Xeon).", "r²SCAN single point with electric field gradients (12 atoms, 560 k-points): 21 s on 4 vCPUs (AMD EPYC).", "r²SCAN single point (12 atoms, 560 k-points): 71 s on 4 vCPUs (Intel Xeon).", "Together these used 14 vCPU-minutes."]}}